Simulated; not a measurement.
{"formula": "Mg2MnTaO6", "space_group": "P1", "property": "lattice thermal conductivity", "of": {"temperature_K": 600}, "method": {"name": "the phonons' Boltzmann equation with three-phonon, four-phonon and isotope scattering but none by spins, and wave-like tunnelling between branches, on forces from r²SCAN+U", "program": "The DFT code, phono3py 4.13 and FourPhonon 1.3, with our own scripts for the force constants", "known_error": "In our test of r²SCAN near 300 K on 7 crystals with such strongly damped phonons, it was typically a factor of 1.4 from the measured value, and mostly too low. None of those was a metal or a magnet, or held hydrogen."}, "notes": ["The crystal is taken as perfectly ordered, and any mixing of its elements on one kind of site, as in a solid solution, would usually lower the conductivity, and greatly if their masses differ widely.", "The conductivity is a mean over directions, for the perfect lattice as it is at 0 K, whether or not that survives to this temperature.", "The force constants were fitted to the forces in 296 randomly displaced supercells, with Born charges found by perturbation theory with PBEsol+U, on the crystal as relaxed in that, with a U of 3.9 eV on Mn.", "The forces are those of the ferromagnetic state that was calculated, at 0 K. Heat that the spins carry is left out, and so is their scattering of phonons. That scattering would lower the lattice's part, above all where the spins are disordered. In our test at 300 K, MnF₂, MnO and MnTe, and NiO and Fe₂O₃ with a U, came out at 0.7 to 1.4 times their measured conductivities, but Cr₂O₃ at 3.4 times.", "The strongest bonds set the cubic forces' share, which says little of a loosely held atom.", "The carriers' medians are weighted by the heat that each mode carries, and that of the free path needn't be the product of the other two. These medians follow whichever modes still carry the heat, so more scattering can raise them.", "Branches are counted from the lowest at each wavevector.", "The phonons' mesh has 891 wavevectors, and a listed mode's share of the heat is that of all its equivalent wavevectors together. The modes nearest Γ also stand for the longer waves that the mesh misses, so their shares, and those of the lowest frequencies, depend on the mesh.", "Tunnelling between branches is in the conductivity, and is left out of the shares of the heat and of the medians.", "An element's sites are numbered in the order in which the structure lists them.", "The heat capacity and the diffusivity too are the vibrations' alone.", "Wavevectors q are in the reciprocal axes of the conventional cell.", "The values leave out spin–orbit coupling.", "The remaining notes are on the crystal's structure and ground state.", "In our tests on oxides, the gap in r²SCAN with a U missed measured ones by 0.5 eV on average, and was about as often too wide as too narrow.", "r²SCAN+U can choose the wrong magnetic order, or give one to a crystal that really has none."], "caution": "Some of these results are doubtful; see the notes after them.", "structure": {"cell": {"a": 5.047, "b": 5.168, "c": 5.405, "alpha": 62.71, "beta": 89.7, "gamma": 61.67}, "sites": [["Mg", "1a", 0, 0, 0], ["Mg", "1a", 0.4957, 0.9979, 0.507], ["Mn", "1a", 0.2809, 0.429, 0.8741], ["Ta", "1a", 0.7842, 0.4231, 0.3769], ["O", "1a", 0.073, 0.2521, 0.1678], ["O", "1a", 0.1808, 0.2471, 0.6768], ["O", "1a", 0.4099, 0.5234, 0.1594], ["O", "1a", 0.5608, 0.526, 0.669], ["O", "1a", 0.7065, 0.8772, 0.2028], ["O", "1a", 0.8854, 0.9477, 0.6644]], "relaxed_in": "r²SCAN+U (U = 1.7 eV on Mn)", "starting_structure": "a calculated one from the Alexandria database"}, "values": {"conductivity_W_per_m_K": 3.6, "conductivity_by_axis_W_per_m_K": {"a": 3.8, "b": 3.7, "c": 4.0}, "principal_conductivities_W_per_m_K": [2.9, 3.9, 4.1], "isotopically_pure_conductivity_W_per_m_K": 3.6, "conductivity_in_100_nm_grains_W_per_m_K": 2.8, "conductivity_by_axis_within_one_100_nm_grain_W_per_m_K": {"a": 3.0, "b": 3.0, "c": 3.1}, "frequency_below_which_heat_is_carried_in_100_nm_grains_cm-1": {"50%": 83, "90%": 307}, "percent_of_heat_by_the_lowest_three_branches_in_100_nm_grains": 81, "lattice_thermal_diffusivity_mm2_per_s": 1.0, "isochoric_heat_capacity_MJ_per_m3_K": 3.6, "heat_carriers": {"median_free_path_nm": 21, "median_speed_km_per_s": 3.6, "median_lifetime_ps": 5.2, "percent_of_heat_capacity_that_carries_half_the_heat": 0.41}, "frequency_below_which_heat_is_carried_cm-1": {"50%": 66, "90%": 251}, "percent_of_heat_by_frequency_cm-1": {"0 to 50": 27, "50 to 100": 46, "100 to 150": 13, "150 to 200": 2, "200 to 250": 2, "250 to 300": 2, "300 to 350": 3, "350 to 400": 2, "over 400": 4}, "percent_of_heat_by_branch": {"1": 23, "2": 35, "3": 28, "4": 1, "5": 1, "6": 1, "7 to 30": 11}, "modes_that_carry_the_most_heat": [{"branch": 3, "at": "q = (0, 0, 1/9)", "equivalent_wavevectors": 2, "frequency_cm-1": 56, "speed_km_per_s": 6.8, "lifetime_ps": 18, "percent_of_heat": 4.5}, {"branch": 2, "at": "q = (1/11, 1/9, 1/9)", "equivalent_wavevectors": 2, "frequency_cm-1": 40, "speed_km_per_s": 4.2, "lifetime_ps": 31, "percent_of_heat": 2.9}, {"branch": 3, "at": "q = (1/11, 1/9, 0)", "equivalent_wavevectors": 2, "frequency_cm-1": 60, "speed_km_per_s": 7.0, "lifetime_ps": 10, "percent_of_heat": 2.8}, {"branch": 3, "at": "q = (1/11, 0, 0)", "equivalent_wavevectors": 2, "frequency_cm-1": 49, "speed_km_per_s": 6.8, "lifetime_ps": 12, "percent_of_heat": 2.7}, {"branch": 3, "at": "q = (0, 1/9, 1/9)", "equivalent_wavevectors": 2, "frequency_cm-1": 62, "speed_km_per_s": 6.8, "lifetime_ps": 8.3, "percent_of_heat": 2.1}, {"branch": 1, "at": "q = (1/11, 0, −1/9)", "equivalent_wavevectors": 2, "frequency_cm-1": 35, "speed_km_per_s": 3.8, "lifetime_ps": 26, "percent_of_heat": 2.0}, {"branch": 2, "at": "q = (1/11, 0, −1/9)", "equivalent_wavevectors": 2, "frequency_cm-1": 38, "speed_km_per_s": 3.9, "lifetime_ps": 25, "percent_of_heat": 1.9}, {"branch": 2, "at": "q = (0, 1/9, 0)", "equivalent_wavevectors": 2, "frequency_cm-1": 38, "speed_km_per_s": 3.7, "lifetime_ps": 26, "percent_of_heat": 1.8}], "heat_capacity_weighted_anharmonic_linewidth_percent_of_frequency": 4.1, "cubic_forces_at_classical_thermal_displacements_percent_of_harmonic": 21, "four_phonon_percent_of_heat_carrying_phonons_scattering": 10, "tunnelling_percent_of_conductivity": 19}, "ground_state": {"method": "r²SCAN+U", "program": "dft", "energy_above_hull_meV_per_atom": 44, "magnetic_order": "ferromagnetic", "kind_of_order_is_decided_in_this_method": false}, "notes_on_the_results": {"notes": ["The direction of the lowest principal value lies 20° from the normal to a and c.", "The conductivity would be 9% higher without four-phonon scattering, and unchanged in the relaxation-time approximation.", "Our own correction for the longest sound waves, which phono3py's mesh samples poorly, gives 14% of the conductivity.", "The grains' walls are taken to scatter every phonon. The conductivity in grains includes 0.67 W/(m K) of tunnelling, which was calculated again with the walls' scattering added to the modes' widths. The values by axis within one grain include tunnelling.", "Tunnelling isn't calculated again for the mean values without four-phonon scattering and with one isotope of each element, but is held at 0.67 W/(m K).", "By the fitted force constants, the lowest optical mode at Γ is 162 cm⁻¹, with 39% of its kinetic energy on Mg (26% on Mg2 and 13% on Mg1), 26% on O (16% on O4), 22% on Ta and 13% on Mn; and the lowest mode of the waves that double the cell, at q = (1/2, 1/2, 1/2), is 96 cm⁻¹, with 74% of its kinetic energy on Ta, 14% on O and 12% on Mg. A mode can be low because its atoms are heavy, so these shares needn't show which atom is held most loosely.", "At 600 K its phonons are strongly damped. Heat then also shifts their frequencies, which is left out, and can change the value by a third or more.", "A separate calculation of its harmonic spectrum, by frozen waves, found no imaginary mode at its own wavevectors.", "The remaining notes are on the crystal's structure and ground state.", "The magnetic order is undecided, since the lowest states are too close to rank with confidence.", "The gap depends on the order: in r²SCAN+U and on the same k-points, another state, with opposed spins and no net moment, has a gap that is 0.42 eV wider."]}, "run_times": {"this_property": ["Drawing of randomly displaced supercells: 3 s on 4 vCPUs (AMD EPYC).", "r²SCAN+U single point, 300 runs (spin-polarised): from 9 s (30 atoms, 24 k-points) to 43 s (50 atoms, 16 k-points) on 16 vCPUs, summing to 92 min.", "PBEsol+U single point, 4 runs (10 atoms, spin-polarised): from 7 s (48 k-points, light settings) to 15 s (100 k-points) on 4 vCPUs (AMD EPYC), summing to 44 s.", "PBEsol+U single point (10 atoms, 392 k-points, spin-polarised): 14 s on 16 vCPUs (AMD EPYC).", "PBEsol+U search for the lowest filling of the orbitals, 2 runs (10 atoms, 3×3×3 k-mesh, spin-polarised, light settings): 6 to 8 s each on 4 vCPUs (AMD EPYC).", "PBEsol+U relaxation (10 atoms, 100 k-points, spin-polarised, 7 steps): 16 s on 16 vCPUs (AMD EPYC).", "PBEsol+U single point with band energies, 2 runs (10 atoms, 392 k-points, spin-polarised): 24 s (bands at 14 k-points) and 28 s (bands at 264 k-points) on 16 vCPUs (AMD EPYC).", "PBEsol+U DFPT permittivity and Born charges with their ground state (10 atoms, 6×6×6 k-mesh, further k-points of its own for the field's response, spin-polarised): 49 s on 16 vCPUs (AMD EPYC).", "phono3py and FourPhonon, phonon Boltzmann transport with three-phonon scattering and randomly sampled four-phonon processes, after a fit of force constants to given forces (10 atoms, 891 three-phonon q-points): 20 min on 16 vCPUs (AMD EPYC).", "Together these used 30 vCPU-hours."]}}